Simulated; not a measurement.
{"formula": "C8H18N8O4S2", "space_group": "P2_1/c", "property": "orbital make-up of the electronic states", "method": {"name": "r²SCAN+rVV10, with Löwdin's projections of the states", "program": "our DFT code", "known_error": "In our tests on 61 crystals, our DFT code and VASP agreed within 0.05 eV on a centre and 1 point on a share nine times in ten, but another choice of orbitals often changes a share by 10 to 60% of itself, and typically moves a centre by 0.1 eV, or by 0.3 for an early metal's d and 0.7 for a metal's p."}, "notes": ["Our DFT code projects the states on free atoms' orbitals, made orthogonal by Löwdin's method, and our own script averages over energy, so counts and shares are approximate.", "A shell's centre is the mean energy of the middle 80% of its filled states, over all its element's atoms, and its marks are the means around their 10% and 90% points. Its count includes its share of the bonds, so a formally empty shell has one too.", "Energies are from the valence-band top, and states are counted down to −12 eV. A shell may have gaps between its marks, so its centre is a mean and needn't be a level. Weight in a distant band can pull a mark far out, and the centre too.", "The shares of the highest filled and the lowest empty state are means over any states that are degenerate with them. Those within 0.3 eV can differ, since a flatter band nearby can outweigh that state.", "The rest of the states lies in shells that aren't named, such as most elements' outer s, or in no orbital, as between the atoms.", "The remaining notes are on the crystal's structure and ground state.", "In a crystal of molecules, the gap in r²SCAN+rVV10 was typically 35 to 45% narrower than by G₀W₀ in our tests."], "caution": "Some of these results are doubtful; see the notes after them.", "values": {"filled_shells": {"C 2p": {"electrons_per_atom": 2.1, "centre_eV": -5.72, "lower_mark_eV": -9.3, "upper_mark_eV": -2.8}, "H 1s": {"electrons_per_atom": 0.5, "centre_eV": -7.17, "lower_mark_eV": -10.1, "upper_mark_eV": -3.3}, "O 2p": {"electrons_per_atom": 4.7, "centre_eV": -3.07, "lower_mark_eV": -7.3, "upper_mark_eV": -0.8}, "N 2p": {"electrons_per_atom": 3.8, "centre_eV": -5.57, "lower_mark_eV": -9.7, "upper_mark_eV": -1.2}, "S 3p": {"electrons_per_atom": 4.4, "centre_eV": -1.2, "lower_mark_eV": -4.7, "upper_mark_eV": -0.1}}, "shares_within_0.3_eV_of_the_valence_band_top_percent": {"S 3p": 79, "N 2p": 14, "O 2p": 2, "C 2p": 2, "H 1s": 1, "the rest": 2}, "shares_within_0.3_eV_of_the_conduction_band_bottom_percent": {"C 2p": 48, "N 2p": 28, "S 3p": 13, "H 1s": 1, "the rest": 9}, "shares_of_the_highest_filled_state_percent": {"S 3p": 76, "N 2p": 19, "C 2p": 3, "O 2p": 1, "the rest": 1}, "shares_of_the_lowest_empty_state_percent": {"C 2p": 48, "N 2p": 26, "S 3p": 15, "H 1s": 1, "the rest": 10}}, "structure": {"cell": {"a": 13.257, "b": 5.18, "c": 11.373, "beta": 108.39}, "sites": [["C", "4e", 0.053, 0.0487, 0.4971], ["C", "4e", 0.095, 0.2162, 0.0763], ["C", "4e", 0.232, 0.6306, 0.3028], ["C", "4e", 0.3561, 0.2133, 0.9175], ["H", "4e", 0.048, 0.098, 0.4018], ["H", "4e", 0.0885, 0.6556, 0.3367], ["H", "4e", 0.1137, 0.6022, 0.0255], ["H", "4e", 0.1068, 0.6222, 0.7297], ["H", "4e", 0.2203, 0.0898, 0.9461], ["H", "4e", 0.2598, 0.6243, 0.6788], ["H", "4e", 0.3098, 0.1501, 0.5602], ["H", "4e", 0.3649, 0.6544, 0.2544], ["H", "4e", 0.4269, 0.0144, 0.5472], ["O", "4e", 0.0423, 0.119, 0.1394], ["O", "4e", 0.1845, 0.1279, 0.0756], ["N", "4e", 0.1371, 0.726, 0.2903], ["N", "4e", 0.2662, 0.0623, 0.8879], ["N", "4e", 0.2894, 0.7208, 0.2357], ["N", "4e", 0.3616, 0.1277, 0.5112], ["S", "4e", 0.4477, 0.2081, 0.8435]], "relaxed_in": "r²SCAN+rVV10", "starting_structure": "a measured one from the Crystallography Open Database"}, "ground_state": {"method": "r²SCAN+rVV10", "program": "our DFT code", "energy_above_hull_meV_per_atom": 70, "magnetic_order": "none"}, "notes_on_the_results": {"notes": ["What a shell has below the lowest energy that is counted, as in the 2s bands of N, O and F, is left out, so its count can be short. That limit may run through a band here, so the marks and centres of H 1s may depend on it."]}, "run_times": {"this_property": ["Our DFT code, r²SCAN+rVV10 single point with density of states (80 atoms, 45 k-points, 330-point k-mesh for the density of states): 3.7 min on 16 vCPUs (Intel Xeon)."]}}